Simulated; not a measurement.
{"formula": "Mg15ZnO16", "space_group": "P4/mmm", "property": "refractive index and optical absorption", "method": {"name": "r²SCAN by independent particles, moved to HSE06's gap, without excitons, local fields, phonons or spin–orbit coupling", "program": "dft", "known_error": "In our tests on 54 crystals with direct gaps over 1.2 eV, it missed the refractive index measured below the gap by 3% on average, while Abbe numbers were about a quarter too high, and absorption near the edge was often only half the measured."}, "notes": ["But for a few atoms, the crystal's cell is nearly 16 copies of a smaller one. The smaller cell's bands and phonon branches are folded into this one's zone, so a gap may be direct, or a state or mode lie at Γ, only by that folding.", "The onsets share the error of HSE06's gap. In our tests on 19 crystals other than halides to which it gave over 6 eV, HSE06 missed the measured gap, mostly an edge of absorption, by 0.65 eV on average, and was usually too narrow.", "The remaining notes are on the crystal's structure and ground state.", "The gap in r²SCAN is typically 20 to 30% too narrow, by our tests."], "values": {"refractive_index_at_long_wavelengths": 1.7, "electronic_permittivity": 2.89, "refractive_index_at_589_nm": 1.72, "birefringence_at_long_wavelengths": 0.0, "birefringence_at_589_nm": 0.0, "abbe_number": 66, "onset_of_direct_absorption_at_1_per_μm_eV": 6.38, "onset_above_band_gap_eV": 0.3, "onset_of_direct_absorption_at_10_per_μm_eV": 6.85, "direct_absorption_at_589_nm_per_μm": 0, "efficiency_of_an_ideal_solar_cell_0.5_μm_thick_by_direct_absorption_percent": 0.0}, "structure": {"cell": {"a": 5.952, "c": 8.418}, "sites": [["Mg", "1a", 0, 0, 0], ["Mg", "1b", 0, 0, 0.5], ["Mg", "1c", 0.5, 0.5, 0], ["Mg", "2e", 0, 0.5, 0.5], ["Mg", "2f", 0, 0.5, 0], ["Mg", "8r", 0.25, 0.25, 0.2501], ["Zn", "1d", 0.5, 0.5, 0.5], ["O", "2g", 0, 0, 0.2497], ["O", "2h", 0.5, 0.5, 0.2471], ["O", "4i", 0, 0.5, 0.2504], ["O", "4j", 0.2499, 0.2499, 0], ["O", "4k", 0.2474, 0.2474, 0.5]], "relaxed_in": "r²SCAN", "starting_structure": "a guess, made by putting other elements into another crystal's structure, and relaxing or resizing it with learned potentials"}, "ground_state": {"method": "r²SCAN", "program": "dft", "energy_above_hull_meV_per_atom": 6, "magnetic_order": "none"}, "notes_on_the_results": {"notes": ["Every transition is moved up by 1.05 eV, which makes the least direct gap 6.08 eV, as in HSE06. That is also its band gap.", "The transition across r²SCAN's least direct gap, at Γ, is forbidden or nearly so: its Kane energy 2|p|²/m is under 0.01 eV. The first transition at that point whose mean Kane energy is 1 eV or more lies 0.30 eV higher.", "Up to 13 eV, the mean ε₂, smoothed, has a peak of 3.1 at 11.1 eV."]}, "run_times": {"this_property": ["HSE06 single point with band energies (32 atoms, 32 k-points, bands at 1 k-point): 58 s on 16 vCPUs (AMD EPYC).", "r²SCAN single point with independent-particle optics, 2 runs (32 atoms, 64 k-points): 36 s (1 k-point for the optics, 52 empty bands) and 13 min (75 empty bands) on 4 vCPUs (AMD EPYC).", "Together these used 71 vCPU-minutes."]}}